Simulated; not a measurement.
{"formula": "Hf5Co4Cu", "space_group": "P4/mmm", "property": "magnetic ground state among collinear orders", "method": {"name": "r²SCAN", "program": "dft", "known_error": "On metals of V to Ni other than oxides and halides in our tests, it told rightly whether a magnet has a net moment or is an antiferromagnet in 82 of 96, made strong magnets' net moments 14% too large on average, and gave moments to 13 of 22 that have no magnetic order. Its competing phases and elements may have used any of our builds. Put on one zero, their energies agreed within 0.13 meV per atom in nine of ten, but about one magnetic run in fifty ended in another state."}, "notes": ["The moments are spins alone, and a site's is that within a sphere whose radius is about 0.4 of its atom's shortest bond.", "A label such as Hf1 counts that element's sites, in the structure's order.", "The values with spin–orbit coupling rest on a further run, with no atom moved and the spins started along c. All the others leave it out.", "The polarisation is averaged over about 0.1 eV.", "Moments that are too large can reverse the polarisation's sign, as they do in iron.", "r²SCAN puts the magnetic metals Cr, Fe and Co too low in energy beside many of their compounds, so one that has been made can seem unstable, most of all where that element is among its competing phases.", "In our tests r²SCAN made most magnetic metals' net moments too large, a few by over half. A weak moment can be several times too large, and even a large one may not be real."], "caution": "Some of these results are doubtful; see the notes after them.", "structure": {"cell": {"a": 3.176, "c": 15.952}, "sites": [["Hf", "1a", 0, 0, 0], ["Hf", "2g", 0, 0, 0.1982], ["Hf", "2g", 0, 0, 0.3966], ["Co", "2h", 0.5, 0.5, 0.0993], ["Co", "2h", 0.5, 0.5, 0.2985], ["Cu", "1d", 0.5, 0.5, 0.5]], "relaxed_in": "r²SCAN", "starting_structure": "a calculated one from the Alexandria database"}, "values": {"magnetic_order": "ferromagnetic", "kind_of_order_is_decided_in_this_method": true, "net_moment_μB_per_formula_unit": 3.4, "magnetisation_T": 0.25, "site_moments_μB": {"Hf1": -0.19, "Hf2": -0.19, "Hf3": -0.19, "Co1": 1.45, "Co2": 1.46, "Cu": -0.08}, "spin_polarisation_at_fermi_level_percent": 47, "with_spin_orbit": {"sizes_of_spin_moments_μB": {"Hf": 0.19, "Co": 1.46}, "net_spin_moment_μB_per_formula_unit": 3.53}, "without_it_on_the_same_k_points": {"sizes_of_spin_moments_μB": {"Hf": 0.19, "Co": 1.46}, "net_spin_moment_μB_per_formula_unit": 3.46}, "list_of_orders": [{"order": "parallel spins", "energy_meV_per_magnetic_atom": 0}, {"order": "spins opposed in none of the Co1–Co1 pairs at 3.17 Å, none of the Co2–Co2 pairs at 3.18 Å, none of the Co1–Co2 pairs at 3.18 Å and all of the Co2–Co2 pairs at 6.43 Å", "energy_meV_per_magnetic_atom": 8.4}, {"order": "spins opposed in 1/5 of the Co1–Co1 pairs at 3.17 Å, none of the Co2–Co2 pairs at 3.18 Å, none of the Co1–Co2 pairs at 3.18 Å and none of the Co2–Co2 pairs at 6.43 Å", "energy_meV_per_magnetic_atom": 27}, {"order": "spins opposed in all of the Co1–Co1 pairs at 3.17 Å, all of the Co2–Co2 pairs at 3.18 Å, none of the Co1–Co2 pairs at 3.18 Å and none of the Co2–Co2 pairs at 6.43 Å", "energy_meV_per_magnetic_atom": 152}]}, "ground_state": {"method": "r²SCAN", "program": "dft", "energy_above_hull_meV_per_atom": 19}, "notes_on_the_results": {"notes": ["By their coarse meshes of k-points, the list's energies can be several meV off.", "This is the lowest state found from 26 collinear starts. The list's distances and energies, per Co, are from rougher runs with fewer k-points, on the structure relaxed from parallel spins. With the two compared states relaxed and with the full k-points, the best other state lies 8.5 meV per Co higher. The list leaves out further states, from +37 up."]}}